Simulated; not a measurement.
{"formula": "GeAs2", "space_group": "Pbam", "property": "orbital make-up of the electronic states", "method": {"name": "r²SCAN+rVV10, with Löwdin's projections of the states", "program": "our DFT code", "known_error": "In our tests on 61 crystals, our DFT code and VASP agreed within 0.05 eV on a centre and 1 point on a share nine times in ten, but another choice of orbitals often changes a share by 10 to 60% of itself, and typically moves a centre by 0.1 eV, or by 0.3 for an early metal's d and 0.7 for a metal's p."}, "notes": ["Our DFT code projects the states on free atoms' orbitals, made orthogonal by Löwdin's method, and our own script averages over energy, so counts and shares are approximate.", "A shell's centre is the mean energy of the middle 80% of its filled states, over all its element's atoms, and its marks are the means around their 10% and 90% points. Its count includes its share of the bonds, so a formally empty shell has one too.", "Energies are from the valence-band top, and states are counted down to −17 eV. A shell may have gaps between its marks, so its centre is a mean and needn't be a level. Weight in a distant band can pull a mark far out, and the centre too.", "The shares of the highest filled and the lowest empty state are means over any states that are degenerate with them. Those within 0.3 eV can differ, since a flatter band nearby can outweigh that state.", "The rest of the states lies in shells that aren't named, such as most elements' outer s, or in no orbital, as between the atoms."], "caution": "The crystal's structure or ground state is in some doubt; see the notes after the results.", "values": {"filled_shells": {"Ge 4s": {"electrons_per_atom": 1.4, "centre_eV": -9.08, "lower_mark_eV": -13.2, "upper_mark_eV": -4.9}, "Ge 4p": {"electrons_per_atom": 2.5, "centre_eV": null, "lower_mark_eV": null, "upper_mark_eV": -1.3}, "As 4s": {"electrons_per_atom": 1.7, "centre_eV": -10.46, "lower_mark_eV": -13.3, "upper_mark_eV": -4.1}, "As 4p": {"electrons_per_atom": 3.3, "centre_eV": -3.14, "lower_mark_eV": -8.0, "upper_mark_eV": -1.0}}, "shares_within_0.3_eV_of_the_valence_band_top_percent": {"As 4p": 77, "Ge 4p": 12, "As 4s": 8, "Ge 4s": 1, "the rest": 2}, "shares_within_0.3_eV_of_the_conduction_band_bottom_percent": {"As 4p": 54, "Ge 4s": 15, "As 4s": 13, "Ge 4p": 13, "the rest": 6}, "shares_of_the_highest_filled_state_percent": {"As 4p": 79, "Ge 4p": 11, "As 4s": 8, "Ge 4s": 1, "the rest": 1}, "shares_of_the_lowest_empty_state_percent": {"As 4p": 50, "As 4s": 21, "Ge 4s": 13, "Ge 4p": 10, "the rest": 5}}, "structure": {"cell": {"a": 10.318, "b": 14.992, "c": 3.724}, "sites": [["Ge", "4g", 0.0835, 0.141, 0], ["Ge", "4h", 0.1993, 0.7672, 0.5], ["As", "4g", 0.1528, 0.2957, 0], ["As", "4g", 0.226, 0.5423, 0], ["As", "4h", 0.0576, 0.8985, 0.5], ["As", "4h", 0.1029, 0.6132, 0.5]], "relaxed_in": "r²SCAN+rVV10", "starting_structure": "a calculated one from the Materials Project"}, "ground_state": {"method": "r²SCAN+rVV10", "program": "our DFT code", "energy_above_hull_meV_per_atom": 0, "magnetic_order": "none"}, "notes_on_the_results": {"notes": ["Part of Ge 4p lies far down, among the s bands, which pull its lower mark down to −11.7 eV, and can pull its centre too, which comes out at −4.46 eV, so neither is given as a value.", "The remaining notes are on the crystal's structure and ground state.", "At its size, the gap in r²SCAN+rVV10 is typically 20 to 40% too narrow, by our tests, and can be under half the real one."]}, "run_times": {"this_property": ["Our DFT code, r²SCAN+rVV10 single point with density of states (24 atoms, 63 k-points, 360-point k-mesh for the density of states): 94 s on 16 vCPUs (AMD EPYC)."]}}